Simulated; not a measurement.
{"formula": "C16H14BrNO4", "space_group": "P2_1", "property": "spin–orbit splittings at the band edges", "method": {"name": "r²SCAN with spin–orbit coupling", "program": "dft", "known_error": "In our tests on 11 semiconductors with no atom heavier than tellurium, r²SCAN's split-off energies were typically 5% under the measured ones (in Carrier and Wei, arXiv:cond-mat/0403409), while its gaps are usually too narrow, and its spin splittings have had only one test against measurement (Sakano et al., arXiv:1205.3005)."}, "notes": ["The bands, and so the gap, were made self-consistent with spin–orbit coupling, with no atom moved.", "Coordinates of k are in the reciprocal axes of the conventional cell.", "The remaining notes are on the crystal's structure and ground state.", "In a crystal of molecules, the gap in r²SCAN+rVV10 was typically 35 to 45% narrower than by G₀W₀ in our tests."], "values": {"r²SCAN_gap_without_the_coupling_eV": 3.72, "r²SCAN_gap_with_the_coupling_eV": 3.72, "valence_top_at": "near k = (0.5, 0.42, −0.5)", "conduction_bottom_at": "near k = (0.5, 0.33, −0.5)", "valence_spin_splitting_meV": 5, "conduction_spin_splitting_meV": 0}, "structure": {"cell": {"a": 11.5, "b": 5.468, "c": 11.622, "beta": 111.25}, "sites": [["C", "2a", 0.0204, 0.0011, 0.38], ["C", "2a", 0.0158, 0.8277, 0.2747], ["C", "2a", 0.1098, 0.9064, 0.2187], ["C", "2a", 0.1465, 0, 0.483], ["C", "2a", 0.1983, 0.6349, 0.3741], ["C", "2a", 0.2268, 0.7676, 0.4999], ["C", "2a", 0.2182, 0.7974, 0.278], ["C", "2a", 0.244, 0.7691, 0.8886], ["C", "2a", 0.2746, 0.5588, 0.9608], ["C", "2a", 0.2918, 0.8065, 0.796], ["C", "2a", 0.3518, 0.3837, 0.9386], ["C", "2a", 0.3691, 0.6313, 0.7733], ["C", "2a", 0.3981, 0.4195, 0.8447], ["C", "2a", 0.4179, 0.0103, 0.551], ["C", "2a", 0.43, 0.6747, 0.68], ["C", "2a", 0.4545, 0.3435, 0.2671], ["H", "2a", -0.0036, 0.1897, 0.3495], ["H", "2a", 0.0466, 0.4323, 0.5802], ["H", "2a", 0.0792, 0.3019, 0.7908], ["H", "2a", 0.1928, 0.6411, 0.5538], ["H", "2a", 0.1823, 0.9038, 0.9046], ["H", "2a", 0.2369, 0.531, 0.0329], ["H", "2a", 0.2459, 0.4588, 0.3883], ["H", "2a", 0.2686, 0.9717, 0.7405], ["H", "2a", 0.3071, 0.8271, 0.2691], ["H", "2a", 0.3753, 0.2173, 0.9929], ["H", "2a", 0.3676, 0.2497, 0.2563], ["H", "2a", 0.4573, 0.282, 0.8266], ["H", "2a", 0.4562, 0.4993, 0.651], ["H", "2a", 0.4496, 0.4253, 0.18], ["O", "2a", 0.0656, 0.5976, 0.3286], ["O", "2a", 0.1817, 0.1711, 0.5538], ["O", "2a", 0.3842, 0.149, 0.4636], ["O", "2a", 0.4715, 0.5376, 0.355], ["N", "2a", 0.3556, 0.8152, 0.5719], ["Br", "2a", 0.0758, 0.1564, 0.1004]], "relaxed_in": "r²SCAN+rVV10", "starting_structure": "a measured one from the Crystallography Open Database"}, "ground_state": {"method": "r²SCAN+rVV10", "program": "dft", "energy_above_hull_meV_per_atom": 285, "magnetic_order": "none"}, "notes_on_the_results": {"notes": ["Without the coupling, neither edge is a threefold level that lies clear of the other bands, so no split-off energy is given.", "Spins at the valence edge: the band's two branches lie 5.3 meV apart. The edge lies 0.096 Å⁻¹ from the zone-boundary point k = (0.5, 0.5, −0.5), where time reversal makes them meet, and 17 meV higher than the band there. That is more than the splitting, so the edge has been moved by something else, and no linear coefficient describes it.", "Spins at the conduction edge: the band's two branches lie within 1 meV of each other. The edge lies 0.192 Å⁻¹ from the zone-boundary point k = (0.5, 0.5, −0.5), where time reversal makes them meet, and 48 meV lower than the band there. That is more than the splitting, so the edge has been moved by something else, and no linear coefficient describes it."]}, "run_times": {"this_property": ["r²SCAN single point, 2 runs (72 atoms): 20 s (16 k-points) and 65 s (72 k-points) on 16 vCPUs (Intel Xeon).", "r²SCAN single point with band energies, 2 runs (72 atoms, 16 k-points): 38 s (bands at 42 k-points) and 41 s (bands at 48 k-points) on 16 vCPUs.", "r²SCAN+SOC single point with band energies (72 atoms, 16 k-points, with a search for the band edges over many further k-points): 6.7 min on 16 vCPUs (Intel Xeon).", "Together these used 2.5 vCPU-hours."]}}